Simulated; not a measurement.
{"formula": "LiPuCl5", "space_group": "C2/c", "property": "relaxed structure and formation energy", "method": {"name": "r²SCAN+rVV10", "program": "dft", "known_error": "On compounds of Pa to Cm in our tests, with or without rVV10, it missed over 50 measured formation enthalpies by 0.07 to 0.08 eV per atom and 147 volumes by 2.2% on average."}, "notes": ["A learned potential took the relaxation's first steps, and DFT finished it. No distortion of lower symmetry was looked for, except any that an order of spins or orbitals brings, so the crystal may be unstable against one.", "The values with spin–orbit coupling rest on a further run, with no atom moved and the spins started along c. All the others leave it out. With Pa to Cm we haven't tested the coupling's effect on the formation energy against measurement, and it can differ much between functionals and between programs.", "The hull is built from a list of measured and predicted phases of these elements, in the same method. Most of those were relaxed by a learned potential and then loosely by DFT, which in a few left the potential's cell as it was.", "In our tests the cohesive energies of Th to Cm missed by up to 1 eV per atom.", "The density takes Pu's mass number as 244.", "A label such as Cl1 counts that element's sites, in the structure's order.", "The formation energy is relative to bcc Li, distorted δ-Pu (not its usual form, antiferromagnetic in r²SCAN+rVV10, unlike the real metal) and Cl₂ molecules.", "Our list of phases has no other structure of this formula, so none was compared.", "A partly filled 5f shell has several states in r²SCAN, and a calculation can end in one that is up to 0.1 eV per atom above the lowest, with another gap and another ranking of the magnetic orders.", "The moments on plutonium are the spins alone, without the orbital moment, which opposes the spin and is usually as large or larger. The real moments on plutonium, and their order, may be quite different, or they may vanish.", "Plutonium has no stable isotope, so this crystal is radioactive.", "r²SCAN+rVV10 can choose the wrong magnetic order, or give one to a crystal that really has none."], "caution": "Some of these results are doubtful; see the notes after them.", "values": {"formation_energy_eV_per_atom": -2.074, "energy_above_hull_meV_per_atom": 70, "cohesive_energy_eV_per_atom": 3.77, "band_gap_eV": 1.05, "gap_is_direct": false, "least_direct_gap_eV": 1.1, "density_g_per_cm3": 3.55, "volume_Å3_per_atom": 28.59, "magnetic_order": "ferromagnetic", "kind_of_order_is_decided_in_this_method": false, "net_moment_μB_per_formula_unit": 4.0, "formation_energy_with_spin_orbit_eV_per_atom": -2.086, "band_gap_with_spin_orbit_eV": 0.97, "dimensions_of_bonding": 3, "is_polar": false, "nearest_neighbours_Å": {"Li–Cl": 2.36, "Pu–Cl": 2.56}, "neighbours": {"Li": "4 Cl (2 at 2.36 and 2 at 2.37 Å) [LiCl₄ tetrahedron, angles 100 to 127°]", "Pu": "6 Cl (2 at 2.56, 2 at 2.57 and 2 at 2.68 Å) [PuCl₆ octahedron]", "Cl1": "2 Pu at 2.68 Å (154° apart)", "Cl2": "1 Li at 2.37 Å and 1 Pu at 2.56 Å", "Cl3": "1 Li at 2.36 Å and 1 Pu at 2.57 Å"}, "lowest_mixture_of_other_formulas": [{"formula": "PuCl4", "space_group": "C2/c", "share_of_atoms": 0.714, "formation_energy_eV_per_atom": -2.151, "structure_is_by_analogy": true}, {"formula": "LiCl", "space_group": "Fm-3m", "share_of_atoms": 0.286, "formation_energy_eV_per_atom": -2.126, "structure_is_from": "the Materials Project"}], "energy_above_that_mixture_meV_per_atom": 70}, "structure": {"cell": {"a": 10.284, "b": 8.85, "c": 9.936, "beta": 117.7}, "sites": [["Li", "4e", 0, 0.1457, 0.25], ["Pu", "4c", 0.25, 0.25, 0], ["Cl", "4e", 0, 0.6828, 0.25], ["Cl", "8f", 0.1144, 0.3154, 0.1532], ["Cl", "8f", 0.1661, -0.0262, 0.9773]], "relaxed_in": "r²SCAN+rVV10", "before_relaxation": {"source": "a calculated one from the Alexandria database", "space_group": "C2/c", "cell": {"a": 10.272, "b": 9.968, "c": 9.99, "beta": 118.49}, "sites": [["Li", "4e", 0, 0.1256, 0.25], ["Pu", "4c", 0.25, 0.25, 0], ["Cl", "4e", 0, 0.6773, 0.25], ["Cl", "8f", 0.1206, 0.2867, 0.1626], ["Cl", "8f", 0.1725, 0.0015, 0.9645]]}}, "notes_on_the_results": {"notes": ["Through its 4 Cl, Li shares corners with 4 Pu. Through its 6 Cl, Pu shares corners with 4 Li and 2 Pu (Pu–Cl–Pu 154°).", "The magnetic order is undecided, since the lowest states are too close to rank with confidence.", "The gap depends on the order: in r²SCAN+rVV10 and on the same k-points, another state, with opposed spins and no net moment, has a gap that is 0.08 eV wider.", "The band gap is indirect, from Γ to the zone-boundary point k = (1, 0, 0). Both edges of the gap belong to the majority spin. The least direct gap within one spin lies at Γ. r²SCAN puts the filled 5f levels of plutonium too high and the empty ones too low, so the real gap may be much wider than r²SCAN's, as it was by 1.5 to 2 eV in our tests of three dioxides. Here k is in the reciprocal axes of the conventional cell."]}, "run_times": {"relaxation_and_ground_state": ["The learned potential PET-OMat, first guess at the structure, which DFT may not use (14 atoms): 10 s on 4 vCPUs (AMD EPYC).", "r²SCAN+rVV10 single point, 21 runs (spin-polarised): from 26 s (14 atoms, 40 k-points, light settings) to 3.6 min (28 atoms, 60 k-points) on 16 vCPUs, summing to 31 min.", "r²SCAN+rVV10 single point (14 atoms, 30 k-points, spin-polarised, light settings): 69 s on 4 vCPUs (AMD EPYC).", "r²SCAN+rVV10 relaxation, 2 runs (14 atoms, 30 k-points, spin-polarised): 90 s (2 steps) and 4.1 min (11 steps) on 16 vCPUs.", "r²SCAN+rVV10 single point with band energies, 3 runs (14 atoms, spin-polarised): from 52 s (18 k-points, bands at 15 k-points) to 2.1 min (120 k-points, bands at 73 k-points) on 16 vCPUs (AMD EPYC), summing to 4.2 min.", "r²SCAN+rVV10+SOC single point with band energies (14 atoms, 18 k-points, bands at 15 k-points): 3.2 min on 16 vCPUs (AMD EPYC).", "Together these used 12 vCPU-hours."]}}